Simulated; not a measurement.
{"formula": "Fe3Zn2", "space_group": "P-1", "property": "relaxed structure and formation energy", "method": {"name": "r²SCAN", "program": "dft", "known_error": "On magnetic metals in our tests, it missed measured formation enthalpies by 0.08 eV per atom and volumes by 2% on average. Its competing phases and elements may have used any of our builds. Put on one zero, their energies agreed within 0.13 meV per atom in nine of ten, but about one magnetic run in fifty ended in another state."}, "notes": ["A learned potential took the relaxation's first steps, and DFT finished it. No distortion of lower symmetry was looked for, except any that an order of spins or orbitals brings, so the crystal may be unstable against one.", "The hull is built from a list of measured and predicted phases of these elements, in the same method. Most of those were relaxed by a learned potential and then loosely by DFT, which in a few left the potential's cell as it was.", "In our tests the cohesive energies of 22 transition metals missed by 0.4 eV per atom on average, and a compound carries its elements' errors in proportion.", "The states at the Fermi level are averaged over about 0.1 eV.", "A label such as Fe1 counts that element's sites, in the structure's order.", "The formation energy is relative to ferromagnetic bcc Fe and hcp Zn.", "Our list of phases has no other structure of this formula, so none was compared.", "r²SCAN puts the magnetic metals Cr, Fe and Co too low in energy beside many of their compounds, so one that has been made can seem unstable, most of all where that element is among its competing phases. In our tests, the formation energies of CoSb, Co₂P, Zr₂Co, HfCo₂, FeGe, FeSi and Cr₃Si lay about 0.1 to 0.2 eV per atom above measured ones, but those of Pt's alloys with Cr or Fe (CrPt₃, FePt, FePt₃ and Fe₃Pt) lay about as far below.", "r²SCAN can give a metal moments that are too large, or that the real one lacks, and can choose the wrong order."], "values": {"formation_energy_eV_per_atom": 0.026, "energy_above_hull_meV_per_atom": 43, "cohesive_energy_eV_per_atom": 3.36, "band_gap_eV": 0.0, "states_at_fermi_level_per_eV_per_atom": 0.43, "unenhanced_sommerfeld_coefficient_mJ_per_K2_per_mol_of_atoms": 1.01, "density_g_per_cm3": 7.93, "volume_Å3_per_atom": 12.5, "magnetic_order": "ferromagnetic", "kind_of_order_is_decided_in_this_method": true, "net_moment_μB_per_formula_unit": 7.8, "dimensions_of_bonding": 3, "is_polar": false, "nearest_neighbours_Å": {"Fe–Fe": 2.4, "Fe–Zn": 2.52}, "neighbours": {"Fe1": "6 Fe at 2.45 to 2.85 Å and 6 Zn at 2.52 to 2.91 Å", "Fe2": "9 Fe at 2.40 to 3.07 Å and 5 Zn (1 at 2.54, 3 at 2.57 and 1 at 2.94 Å)", "Fe3": "6 Fe at 2.46 to 2.92 Å and 7 Zn at 2.56 to 3.03 Å", "Zn1": "9 Fe at 2.54 to 3.03 Å and 5 Zn (3 at 2.54 to 2.58 and 2 at 2.91 to 2.93 Å)", "Zn2": "9 Fe at 2.52 to 2.94 Å and 5 Zn at 2.54 to 2.97 Å"}, "lowest_mixture_of_other_formulas": [{"formula": "Fe4Zn9", "space_group": "I-43m", "share_of_atoms": 0.578, "formation_energy_eV_per_atom": -0.031, "structure_is_from": "the Materials Project"}, {"formula": "Fe", "share_of_atoms": 0.422}], "energy_above_that_mixture_meV_per_atom": 43}, "structure": {"cell": {"a": 4.841, "b": 4.907, "c": 5.77, "alpha": 72.87, "beta": 72.57, "gamma": 84.54}, "sites": [["Fe", "2i", 0.0885, 0.2082, 0.0499], ["Fe", "2i", 0.3006, 0.5868, 0.1416], ["Fe", "2i", 0.3045, 0.5885, 0.6651], ["Zn", "2i", 0.0972, 0.2024, 0.5505], ["Zn", "2i", 0.4993, 0.0104, 0.7551]], "relaxed_in": "r²SCAN", "before_relaxation": {"source": "a calculated one from the Alexandria database", "space_group": "P-1", "cell": {"a": 4.825, "b": 4.91, "c": 5.81, "alpha": 72.67, "beta": 72.37, "gamma": 84.85}, "sites": [["Fe", "2i", 0.0852, 0.2106, 0.0491], ["Fe", "2i", 0.3013, 0.5855, 0.1418], ["Fe", "2i", 0.3045, 0.5871, 0.6672], ["Zn", "2i", 0.0956, 0.2061, 0.5515], ["Zn", "2i", 0.4999, 0.0089, 0.7565]]}}, "notes_on_the_results": {"notes": ["The relaxed crystal is itself among the listed phases, one from Alexandria."]}, "run_times": {"relaxation_and_ground_state": ["The learned potential PET-OMat, first guess at the structure, which DFT may not use (10 atoms): 9 s on 4 vCPUs (AMD EPYC).", "r²SCAN single point (10 atoms, 84 k-points, spin-polarised): 19 s on 4 vCPUs (AMD EPYC).", "r²SCAN single point, 38 runs: from 11 s (10 atoms, 384 k-points, light settings) to 40 s (20 atoms, 360 k-points, spin-polarised) on 16 vCPUs (AMD EPYC), summing to 13 min.", "r²SCAN relaxation, 5 runs (spin-polarised): from 34 s (10 atoms, 336 k-points, 6 steps) to 1.8 min (10 atoms, 320 k-points, 18 steps) on 16 vCPUs (AMD EPYC), summing to 4.7 min.", "r²SCAN single point with band energies, 2 runs (10 atoms, 700 k-points, bands at 458 k-points, spin-polarised): 40 to 49 s each on 16 vCPUs (AMD EPYC).", "Together these used 5.3 vCPU-hours."]}}